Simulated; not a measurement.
{"formula": "CaIr2", "space_group": "Fd-3m", "property": "band gap", "method": {"name": "HSE06, without phonons or spin–orbit coupling", "program": "dft", "known_error": "In our tests HSE06 closed several narrow gaps, of up to 0.3 eV, and an optical one of 0.75 eV. A zero can also be false where the real crystal has a lower symmetry."}, "notes": ["The remaining notes are on the crystal's structure and ground state.", "A real form can lie above another if it is made at high pressure or temperature. DFT can also misrank two forms, as r²SCAN puts rutile above anatase, and hcp Co above bcc."], "caution": "The crystal's structure or ground state is in some doubt; see the notes after the results.", "values": {"band_gap_eV": 0.0}, "measured": ["Measured: band gap 0 eV (a metal, no gap).", "Measured: band gap 0 eV (C15, a metal, no gap)."], "structure": {"origin_choice": 2, "cell": {"a": 7.53}, "sites": [["Ca", "8a", 0.125, 0.125, 0.125], ["Ir", "16d", 0.5, 0.5, 0.5]], "relaxed_in": "r²SCAN", "starting_structure": "a calculated one from the Materials Project"}, "ground_state": {"method": "r²SCAN", "program": "dft", "energy_above_hull_meV_per_atom": 21, "band_gap_eV": 0.0, "band_gap_with_spin_orbit_eV": 0.0, "magnetic_order": "ferromagnetic"}, "notes_on_the_results": {"notes": ["Neither spin has a gap at the Fermi level in HSE06.", "The remaining notes are on the crystal's structure and ground state.", "The crystal lies 21 meV per atom above another structure of this formula, one built by analogy with a form of MgIr₂, in space group P6_3/mmc.", "DFT often gives a metal weak moments that the real one lacks, so this one's may not be real.", "Spin–orbit coupling takes the ground state's density of states at the Fermi level from 0.61 to 0.90 per eV per atom. So large a change may come from a sharp peak, and is then unreliable.", "Spin–orbit coupling takes the ground state's largest spin moment from 0.22 to 0.10 μB."]}, "run_times": {"this_property": ["HSE06 single point with band energies (6 atoms, 5×5×5 k-mesh, bands at 6 k-points, spin-polarised): 2.9 min on 16 vCPUs (AMD EPYC)."]}}